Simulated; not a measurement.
{"formula": "Ca2TaWO6", "space_group": "R3", "property": "magnetic ground state among collinear orders", "method": {"name": "r²SCAN+U (U = 3 eV on W)", "program": "dft", "known_error": "On oxides and halides with a U in our tests, it told rightly whether a magnet has a net moment or is an antiferromagnet in 158 of 184, missed measured ordered moments by 0.3 μB on average, and gave an order to 10 of 11 that really have none. Its competing phases and elements may have used any of our builds. Put on one zero, their energies agreed within 0.13 meV per atom in nine of ten, but about one magnetic run in fifty ended in another state."}, "notes": ["The moments are spins alone, and a site's is that within a sphere whose radius is about 0.4 of its atom's shortest bond. That holds only a third to three quarters of a 4d or 5d ion's spin.", "The values with spin–orbit coupling rest on a further run, with no atom moved and the spins started along c. All the others leave it out.", "The gap in r²SCAN+U may be too narrow, but a U on Mo or W can also open a gap in a crystal that is really a metal.", "The magnetic orders were compared without spin–orbit coupling, which is strong on W, and can change which is lowest."], "caution": "Some of these results are doubtful; see the notes after them.", "structure": {"cell": {"a": 5.61, "c": 13.734}, "sites": [["Ca", "3a", 0, 0, 0], ["Ca", "3a", 0, 0, 0.4978], ["Ta", "3a", 0, 0, 0.2313], ["W", "3a", 0, 0, 0.7311], ["O", "9b", 0.0062, 0.4143, 0.9744], ["O", "9b", 0.0861, 0.7305, 0.8102]], "relaxed_in": "r²SCAN+U (U = 3 eV on W)", "starting_structure": "a calculated one from the Alexandria database"}, "values": {"magnetic_order": "antiferromagnetic", "kind_of_order_is_decided_in_this_method": true, "net_moment_μB_per_formula_unit": 0.0, "site_moments_μB": {"W": [1.41, -1.41]}, "with_spin_orbit": {"sizes_of_spin_moments_μB": {"W": 1.39}}, "without_it_on_the_same_k_points": {"sizes_of_spin_moments_μB": {"W": 1.41}}, "list_of_orders": [{"order": "the ground state's order (spins opposed in half of the W–W pairs at 5.61 Å)", "energy_meV_per_magnetic_atom": -23}, {"order": "spins opposed in 2/3 of the W–W pairs at 5.61 Å", "energy_meV_per_magnetic_atom": -23}, {"order": "parallel spins", "energy_meV_per_magnetic_atom": 0}, {"order": "no moments", "energy_meV_per_magnetic_atom": 2118}]}, "ground_state": {"method": "r²SCAN+U", "program": "dft", "energy_above_hull_meV_per_atom": 92}, "notes_on_the_results": {"notes": ["By their coarse meshes of k-points, the list's energies can be several meV off.", "Another structure of this formula, one from the Materials Project in space group P2_1/c, lies 26 meV per atom below the crystal.", "The lowest calculated mixture of competing phases rests on the fitted energy of W, with which that metal's compounds are usually off by 0.1 eV for each of its atoms, and seldom by over 0.3. Alloys and other metal-rich compounds of W are left out in r²SCAN+U, and one of them might lower the mixture.", "Spins are opposed in half of the W–W pairs at 5.61 Å and in all at 7.93 Å. The spins form alternating (001) layers, 4.6 Å apart.", "This is the lowest state found from five collinear starts. The list's distances and energies, per W, are from rougher runs with fewer k-points, on the structure relaxed from parallel spins. With the two compared states relaxed and with the full k-points, this state lies 24 meV per W below parallel spins. In the list, the state at +2118 is a metal."]}}